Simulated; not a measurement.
{"formula": "Ca12Al14O33", "space_group": "I-4", "property": "relaxed structure and ground state", "method": {"name": "vdW-DF-cx", "program": "VASP 6.6.1", "in_general": "The crystal is relaxed with density functional theory in VASP, a plane-wave PAW code, using vdW-DF-cx, a nonlocal van der Waals functional, with spin. DFT starts from a learned potential's guess (PET-MAD or PET-OMat) where that lies near the starting structure, and from the starting structure too where the guess goes far. A few collinear magnetic orders are tried wherever a moment survives, and the relaxation keeps the starting symmetry unless such an order lowers it. All this is at 0 K, for perfectly ordered crystals, without zero-point energy, spin–orbit coupling or a Hubbard U. VASP gives the energies, forces and stresses, and our own optimiser moves the atoms and the cell, with the stress corrected for the finite cutoff.", "caveats": ["The real crystal has an extra oxide ion in a sixth of its cages, at random. This is an ordered model of it."]}, "structure": {"cell": {"a": 12.024, "c": 11.925}, "sites": [["Ca", "4e", 0, 0, 0.3218], ["Ca", "4f", 0, 0.5, 0.5143], ["Ca", "8g", 0.1115, 0.2472, 0.1227], ["Ca", "8g", 0.1351, 0.7542, 0.6232], ["Al", "2a", 0, 0, 0], ["Al", "2c", 0, 0.5, 0.25], ["Al", "8g", 0.0165, 0.769, 0.8569], ["Al", "8g", 0.018, 0.7307, 0.3925], ["Al", "8g", 0.1258, 0.2503, 0.6259], ["O", "2b", 0, 0, 0.5], ["O", "8g", 0.0351, 0.19, 0.7232], ["O", "8g", 0.0368, 0.3092, 0.5255], ["O", "8g", 0.0593, 0.5969, 0.3415], ["O", "8g", 0.0614, 0.8929, 0.9215], ["O", "8g", 0.0679, 0.3188, 0.9368], ["O", "8g", 0.0697, 0.1933, 0.3064], ["O", "8g", 0.1475, 0.7113, 0.8142], ["O", "8g", 0.154, 0.7791, 0.4287]], "relaxed_in": "vdW-DF-cx", "starting_structure": "a calculated one from the Alexandria database", "before_relaxation": {"space_group": "I-4", "cell": {"a": 12.117, "c": 12.015}, "sites": [["Ca", "4e", 0, 0, 0.3227], ["Ca", "4f", 0, 0.5, 0.5141], ["Ca", "8g", 0.1116, 0.2468, 0.1232], ["Ca", "8g", 0.1354, 0.7535, 0.6234], ["Al", "2a", 0, 0, 0], ["Al", "2c", 0, 0.5, 0.25], ["Al", "8g", 0.0167, 0.7694, 0.857], ["Al", "8g", 0.0179, 0.7304, 0.3927], ["Al", "8g", 0.1258, 0.2504, 0.6257], ["O", "2b", 0, 0, 0.5], ["O", "8g", 0.0352, 0.1921, 0.7234], ["O", "8g", 0.037, 0.3082, 0.5253], ["O", "8g", 0.0578, 0.5972, 0.3412], ["O", "8g", 0.0599, 0.8933, 0.9209], ["O", "8g", 0.0672, 0.3179, 0.9366], ["O", "8g", 0.0697, 0.1941, 0.3074], ["O", "8g", 0.1475, 0.7116, 0.8161], ["O", "8g", 0.1533, 0.7797, 0.4272]]}}, "values": {"volume_Å3_per_atom": 14.61, "density_g_per_cm3": 2.67, "formation_energy_eV_per_atom": -3.134, "band_gap_eV": 2.01, "least_direct_gap_eV": 2.01, "magnetic_order": "none"}, "notes_on_the_results": {"notes": ["Relaxed Ca₁₂Al₁₄O₃₃: space group I-4, 59 atoms in the primitive cell, 14.61 Å³ per atom, 2.67 g/cm³", "Neighbours: Ca1 has 5 O (1 at 2.13, 2 at 2.38 and 2 at 2.48 Å) [distorted CaO₅ square pyramid; 2 more O at 3.26 Å]. Ca2, Ca3 and Ca4 have 6 O at 2.30 to 2.56 Å [distorted CaO₆ trigonal prism]. Al1, Al2, Al3 and Al5 have 4 O at 1.75 to 1.80 Å [AlO₄ tetrahedron, angles 99 to 117°]. Al4 has 4 O (1 at 1.73, 1 at 1.78 and 2 at 1.79 Å) [AlO₄ tetrahedron, angles 97 to 122°]. O1 has 2 Ca at 2.13 Å (180° apart). O2, O3, O4, O8 and O9 have 2 Al at 1.75 to 1.80 Å (134 to 137° apart) and 2 Ca at 2.34 to 2.56 Å. O5 has 2 Al at 1.75 and 1.76 Å (136° apart) and 1 Ca at 2.30 Å. O6 and O7 have 1 Al at 1.73 to 1.75 Å and 3 Ca at 2.34 to 2.48 Å. The shortest Ca–Al distance is 3.10 Å, Al–Al 3.25 Å and Ca–Ca 3.44 Å.", "Formation energy: −3.134 eV per atom, from fcc Ca (space group Fm-3m), fcc Al (space group Fm-3m) and O₂ molecules.", "Magnetism: no moments survive from a start with parallel spins.", "Band gap (vdW-DF-cx): 2.01 eV, direct, at Γ."]}, "run_times": {"this_calculation": ["The learned potential PET-MAD, first guess at the structure, which DFT may not use (59 atoms): 22 s on 4 vCPUs (AMD EPYC).", "VASP, vdW-DF-cx single point, 2 runs (59 atoms): 5.9 min (3×3×3 k-mesh) and 8.3 min (2×2×2 k-mesh, spin-polarised, light settings) on 32 vCPUs (AMD EPYC).", "The learned potential PET-OMat, finite-difference Hessian to precondition DFT's relaxation (59 atoms): 23 s on 4 vCPUs (AMD EPYC).", "VASP, vdW-DF-cx relaxation (59 atoms, 2×2×2 k-mesh, 5 steps): 15 min on 32 vCPUs (AMD EPYC).", "VASP, vdW-DF-cx single point with band energies (59 atoms, 16 k-points, bands at 17 k-points): 11 min on 32 vCPUs (AMD EPYC).", "Together these used 22 vCPU-hours."]}}